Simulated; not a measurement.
{"formula": "LaRuGe", "space_group": "I4/mmm", "property": "electric field gradients and quadrupole couplings", "method": {"name": "r²SCAN", "program": "dft", "known_error": "In our tests on 74 crystals, 83 quadrupole couplings of various elements lay typically 10% from the measured ones, and within 25% four times in five, though small ones can be far off."}, "notes": ["The gradients are for atoms at rest. Vzz is the tensor's principal value of largest size. A coupling is the size of eQVzz/h, for the isotope's tabulated quadrupole moment Q (Stone, IAEA, INDC(NDS)-0833, 2021)."], "caution": "Some of these results are doubtful; see the notes after them.", "structure": {"cell": {"a": 4.334, "c": 14.327}, "sites": [["La", "4e", 0, 0, 0.1446], ["Ru", "4c", 0, 0.5, 0], ["Ge", "4e", 0, 0, 0.3998]], "relaxed_in": "r²SCAN", "starting_structure": "a calculated one from the Alexandria database"}, "values": {"sites": {"La": {"Vzz_1e21_V_per_m2": -1.09, "asymmetry": 0.0, "Vzz_axis": "along c", "isotope": "139La", "quadrupole_coupling_size_MHz": 5.44, "highest_NQR_line_MHz": 1.17}, "Ru": {"Vzz_1e21_V_per_m2": -2.91, "asymmetry": 0.02, "isotope": "101Ru", "quadrupole_coupling_size_MHz": 32.3, "highest_NQR_line_MHz": 9.7}, "Ge": {"Vzz_1e21_V_per_m2": 3.47, "asymmetry": 0.0, "isotope": "73Ge", "quadrupole_coupling_size_MHz": 16.5, "highest_NQR_line_MHz": 2.74}}}, "ground_state": {"method": "r²SCAN", "program": "dft", "energy_above_hull_meV_per_atom": 0, "magnetic_order": "none"}, "notes_on_the_results": {"notes": ["At Ru and Ge, a coarser mesh of k-points may change the gradient by up to a quarter, or by 0.04 × 10²¹ V/m² where it is small."]}, "run_times": {"this_property": ["r²SCAN single point with electric field gradients (6 atoms, 3,087 k-points): 12 s on 16 vCPUs (AMD EPYC).", "r²SCAN single point with electric field gradients (6 atoms, 1,728 k-points): 23 s on 4 vCPUs (AMD EPYC).", "Together these used 4.7 vCPU-minutes."]}}